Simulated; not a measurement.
{"formula": "FePt", "space_group": "Pmma", "property": "electric field gradients and quadrupole couplings", "method": {"name": "r²SCAN", "program": "dft", "known_error": "These runs use the DFT code's usual PAW data, as the ground state did."}, "notes": ["The gradients are for atoms at rest. Vzz is the tensor's principal value of largest size.", "Spin–orbit coupling is left out, which can move the gradients at and beside Pt. In our tests it moved some heavy elements' by next to nothing, and Bi's in Bi₂Se₃ by over half.", "We haven't compared a gradient at Pt with measurement, so the known error doesn't cover it.", "The gradients are those of the magnetic state, whose order, uneven filling of the orbitals or slight distortion can give a site a gradient or an asymmetry that the structure's symmetry forbids. Where it makes a site's atoms differ, the largest is given.", "The remaining notes are on the crystal's structure and ground state.", "r²SCAN puts the magnetic metals Cr, Fe and Co too low in energy beside many of their compounds, so one that has been made can seem unstable, most of all where that element is among its competing phases.", "r²SCAN can give a metal moments that are too large, or that the real one lacks, and can choose the wrong order."], "caution": "Some of these results are doubtful; see the notes after them.", "structure": {"cell": {"a": 4.455, "b": 2.716, "c": 4.627}, "sites": [["Fe", "2e", 0.25, 0, 0.1864], ["Pt", "2f", 0.25, 0.5, 0.6902]], "relaxed_in": "r²SCAN", "starting_structure": "a calculated one from the Alexandria database"}, "values": {"sites": {"Fe": {"Vzz_1e21_V_per_m2": -3.7, "asymmetry": 0.41}, "Pt": {"Vzz_1e21_V_per_m2": -6.65, "asymmetry": 0.74, "Vzz_axis": "along b (towards a neighbouring Pt)"}}}, "ground_state": {"method": "r²SCAN", "program": "dft", "energy_above_hull_meV_per_atom": 41, "magnetic_order": "ferromagnetic", "kind_of_order_is_decided_in_this_method": null}, "notes_on_the_results": {"notes": ["By Löwdin's projections in the DFT code, Pt's d orbitals hold 9.07 electrons, and dxy + dx²−y² − (dxz + dyz)/2 − dz² is +0.05, with z along the axis of Vzz. These counts move charge from anions to cations, so they compare only between sites with like neighbours, and to about 0.03 electron. A positive imbalance makes Vzz more positive, but uneven p orbitals, which aren't counted, often outweigh it.", "The gradient at Pt is what is left of large parts that cancel.", "At Fe, a coarser mesh of k-points may change the gradient by up to a quarter, or by 0.04 × 10²¹ V/m² where it is small.", "The remaining notes are on the crystal's structure and ground state.", "The crystal's relaxation began in space group Cmcm with 4 atoms in the primitive cell, and didn't keep that symmetry.", "The crystal lies 41 meV per atom above another structure of this formula, a measured one (COD 1540807) in space group P4/mmm.", "The magnetic order is undecided, since an order that lay near or below parallel spins in rougher runs has no final run on this structure.", "We don't give a verdict on whether the magnetic order is decided, which is in doubt."]}, "run_times": {"this_property": ["r²SCAN single point with electric field gradients (8 atoms, 3,432 k-points, spin-polarised): 3.2 min on 16 vCPUs (Intel Xeon).", "r²SCAN single point with electric field gradients on a coarser k-mesh as a check (8 atoms, 1,600 k-points, spin-polarised): 86 s on 16 vCPUs (Intel Xeon).", "r²SCAN single point (8 atoms, 768 k-points, spin-polarised): 48 s on 16 vCPUs (AMD EPYC).", "Together these used 87 vCPU-minutes."]}}